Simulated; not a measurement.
{"formula": "Cu3Ni3Te8", "space_group": "R-3m", "property": "relaxed structure and formation energy", "method": {"name": "r²SCAN", "program": "dft", "known_error": "On magnetic metals in our tests, it missed measured formation enthalpies by 0.08 eV per atom and volumes by 2% on average. Its competing phases and elements may have used any of our builds. Put on one zero, their energies agreed within 0.13 meV per atom in nine of ten, but about one magnetic run in fifty ended in another state."}, "notes": ["A learned potential took the relaxation's first steps, and DFT finished it. No distortion of lower symmetry was looked for, except any that an order of spins or orbitals brings, so the crystal may be unstable against one.", "The values with spin–orbit coupling rest on a further run, with no atom moved and the spins started along c. All the others leave it out.", "The hull is built from a list of measured and predicted phases of these elements, in the same method. Most of those were relaxed by a learned potential and then loosely by DFT, which in a few left the potential's cell as it was.", "In our tests the cohesive energies of 22 transition metals missed by 0.4 eV per atom on average, and a compound carries its elements' errors in proportion.", "The states at the Fermi level are averaged over about 0.1 eV.", "A label such as Cu1 counts that element's sites, in the structure's order.", "The formation energy is relative to fcc Cu, ferromagnetic fcc Ni and trigonal Te.", "Our list of phases has no other structure of this formula, so none was compared."], "caution": "Some of these results are doubtful; see the notes after them.", "structure": {"cell": {"a": 7.681, "c": 18.863}, "sites": [["Cu", "3a", 0, 0, 0], ["Cu", "6c", 0, 0, 0.3758], ["Ni", "9d", 0.5, 0, 0.5], ["Te", "6c", 0, 0, 0.2398], ["Te", "18h", 0.1549, 0.8451, 0.0893]], "relaxed_in": "r²SCAN", "before_relaxation": {"source": "a calculated one from the Alexandria database", "space_group": "R-3m", "cell": {"a": 7.73, "c": 18.899}, "sites": [["Cu", "3a", 0, 0, 0], ["Cu", "6c", 0, 0, 0.3762], ["Ni", "9d", 0.5, 0, 0.5], ["Te", "6c", 0, 0, 0.2392], ["Te", "18h", 0.1542, 0.8458, 0.0899]]}}, "values": {"formation_energy_eV_per_atom": -0.133, "energy_above_hull_meV_per_atom": 41, "cohesive_energy_eV_per_atom": 3.26, "band_gap_eV": 0.0, "states_at_fermi_level_per_eV_per_atom": 0.62, "unenhanced_sommerfeld_coefficient_mJ_per_K2_per_mol_of_atoms": 1.46, "density_g_per_cm3": 7.17, "volume_Å3_per_atom": 22.95, "magnetic_order": "ferromagnetic", "kind_of_order_is_decided_in_this_method": false, "net_moment_μB_per_formula_unit": 1.46, "formation_energy_with_spin_orbit_eV_per_atom": -0.133, "band_gap_with_spin_orbit_eV": 0.0, "states_at_fermi_level_with_spin_orbit_per_eV_per_atom": 0.59, "dimensions_of_bonding": 3, "is_polar": false, "nearest_neighbours_Å": {"Cu–Te": 2.53, "Ni–Te": 2.59}, "neighbours": {"Cu1": "6 Te at 2.66 Å [CuTe₆ octahedron, angles 84 to 96°]", "Cu2": "4 Te (3 at 2.53 and 1 at 2.57 Å) [CuTe₄ tetrahedron]", "Ni": "6 Te (4 at 2.59 and 2 at 2.61 Å) [NiTe₆ octahedron, angles 85 to 95°]", "Te1": "1 Cu at 2.57 Å and 3 Ni at 2.61 Å", "Te2": "2 Cu at 2.53 and 2.66 Å and 2 Ni at 2.59 Å"}, "shortest_distances_of_other_pairs_Å": {"Ni–Ni": 3.84, "Cu–Ni": 3.85}, "lowest_mixture_of_other_formulas": [{"formula": "NiTe2", "space_group": "P-3m1", "share_of_atoms": 0.643, "formation_energy_eV_per_atom": -0.225, "structure_is_from": "the Materials Project"}, {"formula": "Cu7Te4", "space_group": "P-3m1", "share_of_atoms": 0.262, "formation_energy_eV_per_atom": -0.081, "structure_is_from": "OQMD"}, {"formula": "CuTe", "space_group": "C2/m", "share_of_atoms": 0.095, "formation_energy_eV_per_atom": -0.091, "structure_is_from": "our own calculations"}], "energy_above_that_mixture_meV_per_atom": 41}, "notes_on_the_results": {"notes": ["Through its 6 Te, Cu1 shares edges with 6 Ni, and corners with 6 Cu (Cu–Te–Cu 120°). Through its 4 Te, Cu2 shares corners with 3 Cu (Cu–Te–Cu 120°) and 9 Ni. Through its 6 Te, Ni shares edges with 2 Cu and 4 Ni, and corners with 6 Cu.", "The CuTe in the mixture lies 12 meV per atom below a measured form, which is in space group Pmmn (COD 1526237).", "The magnetic order is undecided, since the lowest states are too close to rank with confidence. DFT often gives a metal weak moments that the real one lacks, so this one's may not be real."]}, "run_times": {"relaxation_and_ground_state": ["The learned potential PET-OMat, first guess at the structure, which DFT may not use (14 atoms): 15 s on 4 vCPUs (AMD EPYC).", "r²SCAN single point, 4 runs (14 atoms): from 25 s (3×3×3 k-mesh, spin-polarised) to 87 s (5×5×5 k-mesh, spin-polarised, light settings) on 4 vCPUs (Intel Xeon), summing to 3.5 min.", "r²SCAN single point, 8 runs: from 15 s (14 atoms, 7×7×7 k-mesh) to 2.9 min (28 atoms, 64 k-points, spin-polarised, light settings) on 16 vCPUs, summing to 7.7 min.", "r²SCAN relaxation, 6 runs (14 atoms): from 12 s (7×7×7 k-mesh, 4 steps) to 91 s (7×7×7 k-mesh, spin-polarised, 5 steps) on 16 vCPUs, summing to 3.8 min.", "r²SCAN single point with band energies (14 atoms, 7×7×7 k-mesh, bands at 101 k-points, spin-polarised): 51 s on 16 vCPUs (Intel Xeon).", "r²SCAN single point with density of states (14 atoms, 4×4×4 k-mesh, 8×8×8 k-mesh for the density of states, spin-polarised): 21 s on 16 vCPUs (Intel Xeon).", "r²SCAN+SOC single point with density of states (14 atoms, 4×4×4 k-mesh, 8×8×8 k-mesh for the density of states): 1.7 min on 16 vCPUs (Intel Xeon).", "Together these used 4.1 vCPU-hours."]}}